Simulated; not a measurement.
{"formula": "Zn2Al2S5", "space_group": "P2_1", "property": "band gap under pressure", "method": {"name": "r²SCAN, from cells of slightly less and more volume with the shape and atoms relaxed, at 0 K", "program": "dft", "known_error": "In our tests of r²SCAN on nine mostly stiff crystals without moments, the gap's dE/d ln V was on average 1.0 eV from the measured one and its dE/dP 7 meV per GPa, though a soft crystal's error per GPa can be many times that."}, "notes": ["The remaining notes are on the crystal's structure and ground state.", "The gap in r²SCAN is typically 20 to 30% too narrow, by our tests."], "values": {"gap_slope_with_pressure_meV_per_GPa": 60.0, "gap_slope_with_log_volume_eV": -2.82, "least_direct_gap_slope_with_log_volume_eV": -2.82, "hydrostatic_bulk_modulus_GPa": 47.0}, "structure": {"cell": {"a": 6.508, "b": 6.148, "c": 9.895, "beta": 109.16}, "sites": [["Zn", "2a", 0.0304, 0, 0.3893], ["Zn", "2a", 0.2388, 0.9863, 0.8077], ["Al", "2a", 0.1614, 0.4996, -0.0001], ["Al", "2a", 0.3712, 0.4972, 0.3968], ["S", "2a", 0.0406, 0.6156, 0.4009], ["S", "2a", 0.1639, 0.1299, 0.0037], ["S", "2a", 0.2433, 0.6119, 0.8091], ["S", "2a", 0.3758, 0.1286, 0.4057], ["S", "2a", 0.4276, 0.6228, 0.1983]], "relaxed_in": "r²SCAN", "starting_structure": "a calculated one from the Materials Project"}, "ground_state": {"method": "r²SCAN", "program": "dft", "energy_above_hull_meV_per_atom": 15, "band_gap_eV": 3.71, "magnetic_order": "none"}, "notes_on_the_results": {"notes": ["With 2% less and more volume (steps of 0.02 in ln V), and the shape and atoms relaxed, the pressure changes by +0.99 and −0.90 GPa, which is a bulk modulus of 47.0 GPa. Each 1% of volume changes a by 0.33%, b by 0.32% and c by 0.35%, and the angles too.", "The r²SCAN gap changes by +56 meV when squeezed and by −57 meV when stretched, so dE/d ln V is −2.82 eV and dE/dP is 60.0 meV per GPa.", "The gap stays direct, so the least direct gap has nearly the same slope."]}, "run_times": {"this_property": ["r²SCAN relaxation in a fixed cell, 7 runs (18 atoms, 100 k-points): from 12 s (1 step) to 34 s (5 steps) on 16 vCPUs (AMD EPYC), summing to 2.5 min.", "r²SCAN single point with band energies, 3 runs (18 atoms, 24 k-points, bands at 43 k-points): 8 to 11 s each on 16 vCPUs (AMD EPYC), summing to 28 s.", "Together these used 48 vCPU-minutes."]}}